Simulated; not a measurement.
{"formula": "C4H12N2NiO6S2", "space_group": "P2_1/c", "property": "magnetic ground state among collinear orders", "method": {"name": "r²SCAN+rVV10", "program": "dft", "known_error": "On insulators without a U in our tests, it told rightly whether a magnet has a net moment or is an antiferromagnet in 124 of 135, missed measured ordered moments by 0.4 μB on average, and gave an order to 9 of 22 that really have none. Its competing phases and elements may have used one too. Put on one zero, their energies agreed within 0.13 meV per atom in nine of ten, but about one magnetic run in fifty ended in another state."}, "notes": ["The moments are spins alone, and a site's is that within a sphere whose radius is about 0.4 of its atom's shortest bond.", "Without a U, the gap in r²SCAN+rVV10 of a compound with moments on an open d shell can be several times too narrow."], "caution": "Some of these results are doubtful; see the notes after them.", "values": {"magnetic_order": "ferromagnetic", "kind_of_order_is_decided_in_this_method": false, "net_moment_μB_per_formula_unit": 2.0, "magnetisation_T": 0.1, "site_moments_μB": {"Ni": 1.67}, "list_of_orders": [{"order": "spins opposed in none of the Ni–Ni pairs at 5.02 Å and all at 7.21 Å", "energy_meV_per_magnetic_atom": -0.1}, {"order": "spins opposed in none of the Ni–Ni pairs at 5.02 Å and half at 7.21 Å", "energy_meV_per_magnetic_atom": 0.0}, {"order": "parallel spins", "energy_meV_per_magnetic_atom": 0}, {"order": "spins opposed in all of the Ni–Ni pairs at 5.02 Å and all at 7.21 Å", "energy_meV_per_magnetic_atom": 0.2}]}, "structure": {"cell": {"a": 5.024, "b": 8.094, "c": 11.946, "beta": 106.5}, "sites": [["N", "4e", 0.0741, 0.2492, 0.9961], ["H", "4e", 0.0056, 0.263, 0.2752], ["H", "4e", 0.1107, 0.7019, 0.0511], ["H", "4e", 0.1153, 0.1997, 0.5772], ["H", "4e", 0.2798, 0.0555, 0.4361], ["H", "4e", 0.3261, 0.1816, 0.2669], ["H", "4e", 0.4883, 0.2281, 0.4964], ["Ni", "2a", 0, 0, 0], ["C", "4e", 0.228, 0.2418, 0.8188], ["C", "4e", 0.2845, 0.1903, 0.4415], ["O", "4e", 0.24, 0.5646, 0.3893], ["O", "4e", 0.2578, 0.5096, 0.1899], ["O", "4e", 0.3401, 0.546, 0.6467], ["S", "4e", 0.354, 0.0394, 0.8122]], "relaxed_in": "r²SCAN+rVV10", "starting_structure": "a measured one from the Crystallography Open Database"}, "ground_state": {"method": "r²SCAN+rVV10", "program": "dft", "energy_above_hull_meV_per_atom": 166}, "notes_on_the_results": {"notes": ["By their coarse meshes of k-points, the list's energies can be several meV off.", "The lowest orders that were compared lie within 1 meV per magnetic atom of each other, so in this method the crystal would order only below about 10 K, if at all, unless other pairs of spins couple more strongly.", "The magnetic order is undecided, since the lowest states are too close to rank with confidence. One of them has opposed spins and no net moment, and the values are for another.", "No state is clearly lower than this one, of those found from seven collinear starts. The list's distances and energies, per Ni, are from rougher runs with fewer k-points, on the structure relaxed from parallel spins. With the full k-points, and relaxed only where that promised a gain, the best other state lies 0.1 meV per Ni lower. That is so slight that parallel spins are shown by convention. In the rougher runs, an opposed order at +0.2 meV per Ni has a gap in r²SCAN+rVV10 that is 0.15 eV wider than parallel spins'. The list leaves out further states, from +0.3 up."]}}